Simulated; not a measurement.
{"formula": "ZrO2", "space_group": "Pca2_1", "property": "point defect", "of": {"defect": "interstitial Cr"}, "method": {"name": "r²SCAN supercell at one k-point, searched from several starting structures in PBEsol, corrected for its size, and set against HSE06's band edges", "program": "VASP 6.6.1, with our DFT code for the band edges and the permittivity, and pydefect 0.10.1 for the correction", "known_error": "Twenty-nine levels of Ti to Cu, nearly all in tetrahedral semiconductors, were 0.2 eV from measured ones on average, but both in gaps of over 3.5 eV were 0.8 too high; formation energies were 0.5 eV off for Schottky and Frenkel pairs, nearly all in halides, and a like calculation of neutral oxygen vacancies was 0.8 eV off."}, "notes": ["Charges from +6 to 0 were calculated, in a supercell of 96 atoms whose images lie 10.6 Å apart. There, at one mean-value k-point, away from Γ, VASP relaxed 52 defect structures with PBEsol, and then, with r²SCAN, the best at each charge that the defect held. A relaxation stops, often at its first step in the second functional, once it is predicted to gain under 4 meV more in the first or 8 meV in the second, and that gain is counted. One that runs out of steps may have up to 50 meV left. The size correction (after Kumagai and Oba) uses a static permittivity of 22 to 28 by axis.", "Only its likeliest places were calculated, so a lower one may have been missed. Only the nearest neighbours are listed, so longer bonds may be left out.", "The remaining notes are on the crystal's structure and ground state.", "The gap in r²SCAN is typically 20 to 30% too narrow, by our tests."], "caution": "Some of these results are doubtful; see the notes after them.", "values": {"stable_charges": null, "transition_levels": null, "formation_energy_with_fermi_level_at_valence_band_top_eV": null, "formation_energy_with_fermi_level_in_mid_gap_eV": null}, "structure": {"cell": {"a": 5.287, "b": 5.073, "c": 5.098}, "sites": [["Zr", "4a", 0.0306, 0.2336, 0], ["O", "4a", 0.1342, 0.4323, 0.3582], ["O", "4a", 0.2294, 0.9637, 0.7512]], "relaxed_in": "r²SCAN", "starting_structure": "a calculated one from the Materials Project"}, "ground_state": {"method": "r²SCAN", "program": "our DFT code", "energy_above_hull_meV_per_atom": 17, "magnetic_order": "none"}, "notes_on_the_results": {"notes": ["The band edges are HSE06's, by our DFT code, 5.5 eV apart. Aligned by the mean electrostatic potential, HSE06's valence-band top lies 0.73 eV below r²SCAN's, and its conduction-band bottom 0.38 eV above r²SCAN's, whose gap is 4.39 eV with the supercell's settings. Unless it is said below, a deep level stays put while those edges move, so its depth changes by that edge's shift.", "The defect's levels aren't settled, since at a charge of +6 the whole cell rearranged. Started from the same rearrangement, the perfect supercell gains nothing that matters in PBEsol, so the rearrangement is the defect's own, and reaches too far for this cell.", "The study goes on without counting those runs of the defect, so none of the numbers below is settled. As the Fermi level rises through the gap, the defect's charge goes from +6 to +5, then +4, then +3, then +2, then +1, then 0. (+6/+5) lies 0.19 eV above the valence-band top and 5.31 eV below the conduction-band bottom. (+5/+4) lies 0.64 eV above the valence-band top and 4.86 eV below the conduction-band bottom. (+4/+3) lies 1.18 eV above the valence-band top and 4.31 eV below the conduction-band bottom. (+3/+2) lies 3.55 eV above the valence-band top and 1.95 eV below the conduction-band bottom. (+2/+1) lies 3.71 eV above the valence-band top and 1.79 eV below the conduction-band bottom. (+1/0) lies 4.28 eV above the valence-band top and 1.21 eV below the conduction-band bottom. But one of the defect's orbitals is on the border between those that move with their band edge and those that don't, which leaves its level (+6/+5) unsettled.", "At a charge of +4, with two unpaired electrons and 91% of the atoms' spin on one Cr, it has 6 O at 1.82 to 1.97 Å, and one O atom has moved 0.8 Å towards it. At a charge of +3, with three unpaired electrons and 92% of the atoms' spin on one Cr, it has 6 O at 1.89 to 1.98 Å, and one O atom has moved 0.7 Å towards it. At a charge of +5, with one unpaired electron and 80% of the atoms' spin on one Cr, it has 6 O at 1.77 to 2.03 Å, and one O atom has moved 0.8 Å towards it. At a charge of +2, with two unpaired electrons and 90% of the atoms' spin on one Cr, it has 6 O at 1.92 to 2.08 Å. At a charge of +6, with two unpaired electrons and 71% of the atoms' spin on one Cr and one O, it has 6 O at 1.74 to 1.92 Å, and one O atom has moved 0.8 Å towards it.", "Formation energy, not settled: 1.13 eV with the Fermi level in mid-gap (−9.12 eV at the valence-band top and 4.43 eV at the conduction-band bottom), under the conditions of growth that favour the defect most, with a chemical potential, counted from the element at 0 K, of 0.00 eV for Cr, in equilibrium with elemental Cr. Where the energy is below zero, the defect would form until it had moved the Fermi level.", "At a charge of +2 the defect can capture a hole from the valence-band top, which frees 3.55 eV. Its luminescence isn't settled, since its levels aren't, so these numbers are only for information. The atoms then move, by 3.1 amu^½ Å in mass-weighted distance, and give 0.96 eV to phonons, so the emission peaks at 2.58 eV. Of that relaxation, 0.39 eV is the correction for the cell's size, mostly for the ions' polarisation beyond it. The motion and its forces are only those within the cell. By the forces that set off that motion, the phonons' mean energy is 63 meV, and so the Huang–Rhys factor is 15. That makes the band 0.58 eV wide at half its height in the cold, and 0.63 eV at 300 K. The two states' parabolas cross 1.7 eV up, which is the classical barrier to capture without light. Any error in HSE06's gap passes into these energies.", "At a charge of +6 at least one starting structure didn't settle, or rearranged the whole cell, and is left out. Where Cr has a partly filled d or f shell, its levels are less sure, since r²SCAN misplaces such a shell. The spin isn't settled, since with four unpaired electrons the charge of +2 lies only about 0.15 eV higher than with two; and with three unpaired electrons the charge of +1 lies only about 0.15 eV higher than with one. No run was made at a negative charge, since the search stops where PBEsol shows no level of the defect's own for more electrons, so such a state isn't ruled out. That near the valence-band top, and at so high a charge, (+6/+5) may not lie in the gap at all, given the error of the correction for the cell's size. At a charge of +6 the correction for the cell's size is 3.2 eV. It takes the charge as a point, and hasn't been tested here at so high a charge, so what rests on that state is less sure than usual.", "These further numbers aren't settled. Another state at a charge of +6 isn't counted, since the whole cell rearranged. If it is counted, then by r²SCAN's own states, at +6, +5, +4, +3, +2, +1 and 0, (+6/+4) lies 0.99 eV above the valence-band top.", "No functional gave this defect settled charges or levels, so there are none to compare.", "Across a series of dopants between the atoms in this crystal, r²SCAN and HSE06 agree on the trend of the levels that both give as values. Among 10 dopants, 40 pairs of those levels have the same charges and lie at least 5% of the gap apart in some functional, and both put 40 of these pairs in the same order. That leaves out any level that one of them doesn't settle, on which they may agree less. On whether a dopant can turn positive, negative, both or neither anywhere in the gap, they agree for 10 of the 10 whose stable charges both give. DD-RSH-CAM has too few of those levels to be compared.", "The remaining notes are on the crystal's structure and ground state.", "The crystal lies 17 meV per atom above another structure of this formula, a measured one (COD 2300296) in space group P2_1/c."]}, "run_times": {"this_property": ["Our DFT code, r²SCAN single point (12 atoms, 72 k-points): 4 s on 4 vCPUs (AMD EPYC).", "Our DFT code, HSE06 single point with band energies (12 atoms, 36 k-points, bands at 8 k-points): 55 s on 16 vCPUs (Intel Xeon).", "Our DFT code, r²SCAN single point with band energies (12 atoms, 128 k-points, bands at 4 k-points): 6 s on 4 vCPUs (AMD EPYC).", "Our DFT code, r²SCAN DFPT Γ-point phonons, permittivity and Born charges with their ground state (12 atoms, 72 k-points, further k-points of its own for the field's response): 13 s on 16 vCPUs (AMD EPYC).", "pydefect, finite-size charge corrections, 60 runs: 2 to 4 s each on 4 vCPUs (AMD EPYC), summing to 2.6 min.", "Its runs, timed or not, include those on the perfect crystal, and any on an element, but not those behind its hull of competing phases."]}}